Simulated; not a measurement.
{"formula": "Sm2ReO5", "space_group": "P4/n", "property": "effective masses", "method": {"name": "r²SCAN without spin–orbit coupling or phonons, as the bare bands' conductivity masses, averaged over each edge's carriers at 300 K", "program": "Our DFT code and BoltzTraP2 26.3.1", "known_error": "We have no test with 4f electrons in the core, and in our tests against HSE06 with spin–orbit coupling, r²SCAN's mean masses were 8% off for the electrons of 12 semiconductors and 13% off for the holes of nine, which were mostly too light."}, "notes": ["A carrier's mass is the harmonic mean over directions.", "The distance to the next band is the least at one k-point, among the states within 0.1 eV of the edge.", "Spin–orbit coupling on its heavy atoms can change the masses markedly.", "Real 4f levels, which are left out, can lie within the gap, and then take the place of a band edge.", "The remaining notes are on the crystal's structure and ground state.", "Sm is calculated as trivalent, with its 4f electrons held in the core, so their moment and levels are left out. Its PAW file is pslibrary's, regenerated with an added f projector that was set by agreement with VASP.", "Sm's empty 4f level may really lie below the conduction band, and narrow the gap.", "The gap in r²SCAN is typically 20 to 30% too narrow, by our tests.", "With spin–orbit coupling a gap in r²SCAN is usually too narrow, so it needn't be nearer the real one than the gap without.", "The ground state's values with spin–orbit coupling are our DFT code's without it, plus the changes that VASP finds in r²SCAN, since our DFT code can't add it with our PAW files that hold 4f electrons in the core."], "caution": "The crystal's structure or ground state is in some doubt; see the notes after the results.", "structure": {"origin_choice": 2, "cell": {"a": 8.633, "c": 5.76}, "sites": [["Sm", "8g", 0.0996, 0.6078, 0.2495], ["Re", "2c", 0.25, 0.25, 0.1537], ["Re", "2c", 0.25, 0.25, 0.5411], ["O", "2a", 0.25, 0.75, 0], ["O", "2b", 0.25, 0.75, 0.5], ["O", "8g", 0.0504, 0.3411, 0.1005], ["O", "8g", 0.0507, 0.1605, 0.6029]], "relaxed_in": "r²SCAN", "starting_structure": "a calculated one from the Materials Project"}, "values": {"electron_mass_mₑ": 1.1, "electron_masses_by_direction_mₑ": {"in the ab plane": 0.9, "along c": 2.0}, "electron_density_of_states_mass_mₑ": 1.1, "effective_density_of_conduction_states_at_300_K_per_cm3": 2.9e+19, "conduction_bottom_at": "Z", "distance_to_the_next_conduction_band_eV": 0.24, "hole_mass_mₑ": 2.6, "hole_masses_by_direction_mₑ": {"in the ab plane": 3.5, "along c": 1.8}, "hole_density_of_states_mass_mₑ": 4.6, "effective_density_of_valence_states_at_300_K_per_cm3": 2.5e+20, "valence_top_at": "Z", "distance_to_the_next_valence_band_eV": 0.0}, "ground_state": {"method": "r²SCAN", "program": "our DFT code", "energy_above_hull_meV_per_atom": 0, "magnetic_order_without_4f_moments": "none"}, "notes_on_the_results": {"notes": ["Two bands meet at the valence top, to within 5 meV.", "The remaining notes are on the crystal's structure and ground state.", "The ground state's band edges weren't searched for again with spin–orbit coupling, so its gap with that may be too wide."]}, "run_times": {"this_property": ["Our DFT code, r²SCAN single point with band energies, 5 runs (32 atoms, 24 k-points): from 12 s (bands at 26 k-points) to 51 s (bands at 320 k-points) on 16 vCPUs (AMD EPYC), summing to 2.9 min.", "BoltzTraP2, band interpolation and Boltzmann transport (32 atoms, 7 bands, 379 irreducible k-points): 3 s on 4 vCPUs (Intel Xeon).", "Together these used 46 vCPU-minutes."]}}